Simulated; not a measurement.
{"formula": "CuZnSi2O6", "space_group": "C2/c", "property": "lattice thermal conductivity", "of": {"temperature_K": 300}, "method": {"name": "harmonic phonons by finite displacements in r²SCAN", "program": "Our DFT code for the forces and phonopy 4.13 for the interpolation, with our own scripts for the force constants and sums", "known_error": "In our tests of r²SCAN, 11 of 136 crystals with a measured structure had an imaginary mode, and in 7 crystals whose lowest mode was at 20i to 73i cm⁻¹, VASP's lay within 9 cm⁻¹ of it."}, "notes": ["Wavevectors q are in the reciprocal axes of the conventional cell.", "The remaining notes are on the crystal's structure and ground state.", "r²SCAN can choose the wrong magnetic order, or give one to a crystal that really has none."], "caution": "Some of these results are doubtful; see the notes after them.", "values": {"conductivity_W_per_m_K": null}, "structure": {"cell": {"a": 9.854, "b": 9.294, "c": 5.238, "beta": 112.39}, "sites": [["Cu", "4e", 0, 0.104, 0.25], ["Zn", "4e", 0, 0.7636, 0.25], ["Si", "8f", 0.1994, 0.414, 0.2422], ["O", "8f", 0.1206, 0.0905, 0.6329], ["O", "8f", 0.1229, 0.2618, 0.1275], ["O", "8f", 0.1485, 0.4718, 0.4854]], "relaxed_in": "r²SCAN", "starting_structure": "a calculated one from the Materials Project"}, "ground_state": {"method": "r²SCAN", "program": "our DFT code", "energy_above_hull_meV_per_atom": 56, "magnetic_order": "antiferromagnetic"}, "notes_on_the_results": {"notes": ["No conductivity was calculated, since the Boltzmann equation needs every phonon to be real.", "There are imaginary modes at 1 of the 6 wavevectors that were calculated. The lowest calculated mode is 36i cm⁻¹ at the zone-boundary point q = (1, 0, 0). It has 72% of its kinetic energy on O and 21% on Si. O moves furthest. So the crystal would distort at 0 K, unless zero-point motion prevents it. Heat can make such a structure stable, which harmonic phonons can't show.", "The remaining notes are on the crystal's structure and ground state.", "Another structure of this formula, one from the Materials Project in space group Pbca, lies 6 meV per atom below the crystal.", "Without a U, the gap in r²SCAN of a compound with moments on an open d shell can be several times too narrow."]}, "run_times": {"this_property": ["Our DFT code, r²SCAN single point, 139 runs (spin-polarised): from 14 s (20 atoms, 128 k-points) to 2.1 min (40 atoms, 64 k-points) on 16 vCPUs, summing to 2.3 h.", "Our DFT code, PBEsol+U single point, 4 runs (20 atoms, spin-polarised): from 14 s (24 k-points, light settings) to 27 s (45 k-points) on 4 vCPUs (Intel Xeon), summing to 79 s.", "Our DFT code, PBEsol+U single point (20 atoms, 175 k-points, spin-polarised): 24 s on 16 vCPUs (Intel Xeon).", "Our DFT code, PBEsol+U search for the lowest filling of the orbitals, 2 runs (20 atoms, 12 k-points, spin-polarised, light settings): 12 to 46 s each on 4 vCPUs (Intel Xeon).", "Our DFT code, PBEsol+U relaxation (20 atoms, 45 k-points, spin-polarised, 7 steps): 19 s on 16 vCPUs (Intel Xeon).", "Our DFT code, PBEsol+U single point with band energies, 2 runs (20 atoms, 175 k-points, spin-polarised): 35 s (bands at 32 k-points) and 43 s (bands at 106 k-points) on 16 vCPUs (Intel Xeon).", "Our DFT code, PBEsol+U DFPT permittivity and Born charges with their ground state (20 atoms, 75 k-points, further k-points of its own for the field's response, spin-polarised): 82 s on 16 vCPUs (Intel Xeon).", "phonopy, phonon spectrum and thermal properties from given force constants (20 atoms): 7 s on 4 vCPUs (AMD EPYC).", "phonopy, phonon density of states from given force constants (20 atoms): 4 s on 4 vCPUs (AMD EPYC).", "Together these used 39 vCPU-hours."]}}